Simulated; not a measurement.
{"formula": "Ba2Pd5P4", "space_group": "Fmmm", "property": "plasma frequency and Fermi velocity", "method": {"name": "r²SCAN", "program": "The DFT code and BoltzTraP2 26.3.1", "known_error": "In our tests on 28 metals, its plasma frequencies missed the measured ones by 13% in the median and were mostly too high, most of all in the magnets Fe and FeSn, at 1.7 and 2.6 times the measured."}, "notes": ["BoltzTraP2 interpolated the bands from 1323 irreducible k-points. The sums over the Fermi surface are at 300 K, without spin–orbit coupling. The plasma frequency is Drude's, unscreened. All electrons are taken to have one mean free path λ, which isn't calculated. Correlations that make electrons heavier are left out."], "values": {"plasma_frequency_eV": 3.16, "rms_fermi_velocity_1e5_m_per_s": 4.51, "resistivity_times_mean_free_path_1e-16_ohm_m2": 23.6, "lowest_plasma_frequency_eV": 2.94, "highest_plasma_frequency_eV": 3.36, "resistivity_times_mean_free_path_along_best_axis_1e-16_ohm_m2": 22.3, "resistivity_times_mean_free_path_along_worst_axis_1e-16_ohm_m2": 24.4}, "structure": {"cell": {"a": 6.027, "b": 11.451, "c": 12.744}, "sites": [["Ba", "8i", 0, 0, 0.3512], ["Pd", "4a", 0, 0, 0], ["Pd", "8e", 0.25, 0.25, 0], ["Pd", "8f", 0.25, 0.25, 0.25], ["P", "16m", 0, 0.1576, 0.1255]], "relaxed_in": "r²SCAN", "starting_structure": "a calculated one from the Alexandria database"}, "ground_state": {"method": "r²SCAN", "program": "dft", "energy_above_hull_meV_per_atom": 63, "magnetic_order": "none"}, "notes_on_the_results": {"notes": ["The plasma frequency is 3.36 eV along b, 3.16 along c and 2.94 along a, with a root mean square of 3.16. On their own k-mesh, these sums have 0.38 states per eV and atom at the Fermi level.", "The resistivity times λ is 22.3 × 10⁻¹⁶ Ω m² along b, 24.1 along a and 24.4 along c, with a harmonic mean of 23.6."]}, "run_times": {"this_property": ["r²SCAN single point with band energies, 8 runs (11 atoms, 240 k-points): from 12 s (bands at 69 k-points) to 23 s (bands at 320 k-points) on 16 vCPUs (AMD EPYC), summing to 2.6 min.", "BoltzTraP2, band interpolation and Boltzmann transport, 4 runs (11 atoms, 5 bands): from 3 s (69 irreducible k-points) to 10 s (1,323 irreducible k-points) on 4 vCPUs (AMD EPYC), summing to 20 s.", "Together these used 44 vCPU-minutes."]}}